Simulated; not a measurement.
{"series": "Permittivity and gap: perovskite SrZrO₃ with 1 M for Sr and 1 Li for Sr in 8 formula units, in the lowest arrangement found, stress-free", "what_changes": "M", "about": "These values are gathered from the members' own records, and the series may have further members that aren't given here. A pair of members is compared in the methods that have both. The methods disagree on it if two put it in opposite orders, each by more than any stated margin, and it's otherwise too close to tell if one is within that margin. Signs are counted likewise. A percentage is null where the mean size is within the margin. Agreement between methods doesn't show that they're right.", "quantities": [{"quantity": "1000 over the mean static permittivity", "methods_and_checks": ["DFT in VASP at 0 K, in small ordered cells, from structures that the learned potential PET-MAD proposed. Each functional has its own relaxations. A ferroelectric cell's permittivity is that of one frozen domain. So a dopant or strain that makes it more polar can lower it here, and yet raise it at room temperature, by bringing the Curie point nearer. No such permittivity has a check against measurements. Of the checks against measurements that bear on such cells, r²SCAN+rVV10 passed 2 and missed 1, as the members' records say. It missed the check of changes with doping and alloying. A doped cell is one arrangement in one shape of cell, either of which can decide the sign of a change."], "members": [{"member": "Bi", "note": "By formal charges, its ions' shifts give a polarisation in µC/cm² of 17.1 in r²SCAN+rVV10, 11.8 in PBEsol and 12 in the LDA. The perovskite cell ends in another form in r²SCAN+rVV10 than in PBEsol and the LDA, so their values are for different structures, in which some distances differ by about 1.1 Å or more, even at one volume. Its own record lists a doubt.", "r²SCAN+rVV10": 19.3, "PBEsol": 24.2, "LDA": 28.3}, {"member": "La", "note": "By formal charges, its ions' shifts give a polarisation in µC/cm² of 12.3 in r²SCAN+rVV10, 13.2 in PBEsol and 13.4 in the LDA. Its own record lists a doubt.", "r²SCAN+rVV10": 30.5, "PBEsol": 27.8, "LDA": 32.1}], "agreement": {"margin": 0.4, "all methods": {"on_each_member's_sign": {"agree": 2, "disagree": 0}, "on_each_pair's_order": {"agree": 1, "disagree": 0}}, "PBEsol against r²SCAN+rVV10": {"on_each_member's_sign": {"agree": 2, "disagree": 0}, "on_each_pair's_order": {"agree": 1, "disagree": 0}, "mean_difference": 1.1, "mean_absolute_difference_as_percent_of_the_mean_size": 15.3, "mean_absolute_difference_in_changes_between_members_as_percent_of_their_mean_size": 67.9}, "LDA against r²SCAN+rVV10": {"on_each_member's_sign": {"agree": 2, "disagree": 0}, "on_each_pair's_order": {"agree": 1, "disagree": 0}, "mean_difference": 5.3, "mean_absolute_difference_as_percent_of_the_mean_size": 21.3, "mean_absolute_difference_in_changes_between_members_as_percent_of_their_mean_size": 66.1}}}, {"quantity": "the permittivity between fields of ±1 MV/cm along the most polarisable axis", "methods_and_checks": ["DFT in VASP at 0 K, in small ordered cells, from structures that the learned potential PET-MAD proposed. Each functional has its own relaxations. For such cells it has no check against measurements. A doped cell is one arrangement in one shape of cell, either of which can decide the sign of a change."], "members": [{"member": "Bi", "note": "The field switches it in r²SCAN+rVV10. The perovskite cell ends in another form in r²SCAN+rVV10 than in PBEsol and the LDA, so their values are for different structures, in which some distances differ by about 1.1 Å or more, even at one volume. Its own record lists a doubt.", "r²SCAN+rVV10": 126.0, "PBEsol": 46.9, "LDA": 38.5}, {"member": "La", "note": "Its own record lists a doubt.", "r²SCAN+rVV10": 36.9, "PBEsol": 42.0, "LDA": 35.1}], "agreement": {"margin": 1.2, "all methods": {"on_each_member's_sign": {"agree": 2, "disagree": 0}, "on_each_pair's_order": {"agree": 1, "disagree": 0}}, "PBEsol against r²SCAN+rVV10": {"on_each_member's_sign": {"agree": 2, "disagree": 0}, "on_each_pair's_order": {"agree": 1, "disagree": 0}, "mean_difference": -37.0, "mean_absolute_difference_as_percent_of_the_mean_size": 51.7, "mean_absolute_difference_in_changes_between_members_as_percent_of_their_mean_size": 94.5}, "LDA against r²SCAN+rVV10": {"on_each_member's_sign": {"agree": 2, "disagree": 0}, "on_each_pair's_order": {"agree": 1, "disagree": 0}, "mean_difference": -44.6, "mean_absolute_difference_as_percent_of_the_mean_size": 54.8, "mean_absolute_difference_in_changes_between_members_as_percent_of_their_mean_size": 96.2}}}, {"quantity": "the gap, in eV", "methods_and_checks": ["DFT in VASP at 0 K, in small ordered cells, from structures that the learned potential PET-MAD proposed. Each functional has its own relaxations, but for the hybrids and any G₀W₀, which are on the r²SCAN+rVV10 structures. Of the checks against measurements that bear on such cells, HSE06 passed 1 and missed none, as the members' records say. A doped cell is one arrangement in one shape of cell, either of which can decide the sign of a change."], "members": [{"member": "Bi", "note": "The perovskite cell ends in another form in r²SCAN+rVV10 than in PBEsol and the LDA, so their values are for different structures, in which some distances differ by about 1.1 Å or more, even at one volume. Its own record lists a doubt.", "r²SCAN+rVV10": 4.05, "PBEsol": 3.65, "LDA": 3.63, "HSE06": 5.0, "dielectric-dependent hybrid": 5.38}, {"member": "La", "note": "Its own record lists a doubt.", "r²SCAN+rVV10": 4.38, "PBEsol": 3.85, "LDA": 3.89, "HSE06": 5.46, "dielectric-dependent hybrid": 5.87}], "agreement": {"margin": 0.02, "all methods": {"on_each_member's_sign": {"agree": 2, "disagree": 0}, "on_each_pair's_order": {"agree": 1, "disagree": 0}}, "PBEsol against r²SCAN+rVV10": {"on_each_member's_sign": {"agree": 2, "disagree": 0}, "on_each_pair's_order": {"agree": 1, "disagree": 0}, "mean_difference": -0.465, "mean_absolute_difference_as_percent_of_the_mean_size": 11.0, "mean_absolute_difference_in_changes_between_members_as_percent_of_their_mean_size": 39.4}, "LDA against r²SCAN+rVV10": {"on_each_member's_sign": {"agree": 2, "disagree": 0}, "on_each_pair's_order": {"agree": 1, "disagree": 0}, "mean_difference": -0.455, "mean_absolute_difference_as_percent_of_the_mean_size": 10.8, "mean_absolute_difference_in_changes_between_members_as_percent_of_their_mean_size": 21.2}, "HSE06 against r²SCAN+rVV10": {"on_each_member's_sign": {"agree": 2, "disagree": 0}, "on_each_pair's_order": {"agree": 1, "disagree": 0}, "mean_difference": 1.02, "mean_absolute_difference_as_percent_of_the_mean_size": 24.1, "mean_absolute_difference_in_changes_between_members_as_percent_of_their_mean_size": 39.4}, "dielectric-dependent hybrid against r²SCAN+rVV10": {"on_each_member's_sign": {"agree": 2, "disagree": 0}, "on_each_pair's_order": {"agree": 1, "disagree": 0}, "mean_difference": 1.41, "mean_absolute_difference_as_percent_of_the_mean_size": 33.5, "mean_absolute_difference_in_changes_between_members_as_percent_of_their_mean_size": 48.5}}}]}